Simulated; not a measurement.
{"formula": "Ca6Au2N3Cl", "space_group": "P-3m1", "property": "spin–orbit splittings at the band edges", "method": {"name": "r²SCAN with spin–orbit coupling", "program": "dft", "known_error": "In our tests on 11 semiconductors with no atom heavier than tellurium, r²SCAN's split-off energies were typically 5% under the measured ones (in Carrier and Wei, arXiv:cond-mat/0403409), while its gaps are usually too narrow, and its spin splittings have had only one test against measurement (Sakano et al., arXiv:1205.3005)."}, "notes": ["The bands, and so the gap, were made self-consistent with spin–orbit coupling, with no atom moved.", "The crystal has an inversion, which with time reversal keeps every level twofold, so no band's spins are split.", "The remaining notes are on the crystal's structure and ground state.", "With spin–orbit coupling a gap in r²SCAN is usually too narrow, so it needn't be nearer the real one than the gap without."], "caution": "The crystal's structure or ground state is in some doubt; see the notes after the results.", "structure": {"cell": {"a": 3.638, "c": 20.683}, "sites": [["Ca", "2c", 0, 0, 0.2812], ["Ca", "2d", "1/3", "2/3", 0.0596], ["Ca", "2d", "1/3", "2/3", 0.5999], ["Au", "2d", "1/3", "2/3", 0.8296], ["N", "1a", 0, 0, 0], ["N", "2d", "1/3", "2/3", 0.3414], ["Cl", "1b", 0, 0, 0.5]], "relaxed_in": "r²SCAN", "starting_structure": "a calculated one, made by putting other elements into a structure from the Materials Project or the Crystallography Open Database and relaxing it with the learned potential PET-OMat"}, "values": {"r²SCAN_gap_without_the_coupling_eV": 1.04, "r²SCAN_gap_with_the_coupling_eV": 0.92, "valence_top_at": "M", "conduction_bottom_at": "M", "valence_spin_splitting_meV": 0, "valence_spin_splitting_coefficient_α_eV_Å": 0, "conduction_spin_splitting_meV": 0, "conduction_spin_splitting_coefficient_α_eV_Å": 0}, "ground_state": {"method": "r²SCAN", "program": "dft", "energy_above_hull_meV_per_atom": 12, "magnetic_order": "none"}, "notes_on_the_results": {"notes": ["Without the coupling, neither edge is a threefold level that lies clear of the other bands, so no split-off energy is given.", "The remaining notes are on the crystal's structure and ground state.", "In our tests on compounds of Rh, Ir, Pd, Pt or Au with oxygen or a halogen, so narrow a gap in r²SCAN was typically 45 to 65% narrower than HSE06's, which may itself be too wide."]}, "run_times": {"this_property": ["r²SCAN+SOC single point with band energies (12 atoms, 98 k-points, with a search for the band edges over many further k-points): 7 s on 16 vCPUs (AMD EPYC)."]}}